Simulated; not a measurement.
{"formula": "Li6CrF12", "space_group": "R-3", "property": "spin–orbit splittings at the band edges", "method": {"name": "r²SCAN with spin–orbit coupling", "program": "dft", "known_error": "In our tests on 11 semiconductors with no atom heavier than tellurium, r²SCAN's split-off energies were typically 5% under the measured ones (in Carrier and Wei, arXiv:cond-mat/0403409), while its gaps are usually too narrow, and its spin splittings have had only one test against measurement (Sakano et al., arXiv:1205.3005)."}, "notes": ["The bands, and so the gap, were made self-consistent with spin–orbit coupling, with no atom moved.", "The crystal has an inversion, which with time reversal keeps every level twofold, so no band's spins are split.", "Coordinates of k are in the reciprocal axes of the conventional cell."], "caution": "Some of these results are doubtful; see the notes after them.", "structure": {"cell": {"a": 8.737, "c": 8.576}, "sites": [["Li", "18f", -0.0044, 0.221, 0.6098], ["Cr", "3a", 0, 0, 0], ["F", "18f", 0.0027, 0.1631, 0.8826], ["F", "18f", -0.0039, 0.2115, 0.382]], "relaxed_in": "r²SCAN", "starting_structure": "a calculated one from the Alexandria database"}, "values": {"r²SCAN_gap_without_the_coupling_eV": 0.69, "r²SCAN_gap_with_the_coupling_eV": 0.68, "valence_top_at": "Γ", "conduction_bottom_at": "zone-boundary point k = (0.5, 0, 0.5)", "valence_spin_splitting_meV": 0, "valence_spin_splitting_coefficient_α_eV_Å": 0, "conduction_spin_splitting_meV": 0, "conduction_spin_splitting_coefficient_α_eV_Å": 0}, "ground_state": {"method": "r²SCAN", "program": "dft", "energy_above_hull_meV_per_atom": 68, "magnetic_order": "none"}, "notes_on_the_results": {"notes": ["Without the coupling, the conduction edge at the zone-boundary point k = (0.5, 0, 0.5) has three levels within 98 meV. With it, the second pair of levels there lies 66 meV higher than the first, and the third 120 meV higher. The closest fit to one threefold level has a split-off energy of 57 meV, with the reverse of the coupling's sign in p orbitals. That doesn't count as a value, since unrelated levels can fit an energy so far under their spread by chance.", "Without the coupling, the valence edge isn't a threefold level that lies clear of the other bands, so it gets no split-off energy.", "The remaining notes are on the crystal's structure and ground state.", "At its size, the gap in r²SCAN is typically 20 to 40% too narrow, by our tests, and can be under half the real one."]}, "run_times": {"this_property": ["r²SCAN+SOC single point with band energies (19 atoms, 100 k-points, with a search for the band edges over many further k-points): 33 s on 16 vCPUs (Intel Xeon)."]}}